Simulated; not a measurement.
{"compound": "Ga(dmap)2Cl", "formula": "C10H24ClGaN2O2", "g_per_mol": 309.5, "ligands_with_charges_guessed_from_their_bond_lengths": {"dmap": "CN(C)CC(C)[O-], bound by 1 N and 1 O", "Cl": "[Cl-], bound by 1 Cl"}, "crystal": "The start is a measured structure (at 150 K, Basharat et al., 2008, doi:10.1039/b801579a; COD 7051961). As it's used here, it's in P-1 and is made of molecules, with 2 C10H24ClGaN2O2 in a primitive cell.", "method": "Plane-wave PAW DFT in VASP 6.6.1, at 520 eV, without spin–orbit coupling. rev-vdW-DF2 relaxed the crystal, with its cell and in its starting symmetry unless a mode at Γ proved clearly unstable, and the free molecule. r²SCAN-D4, r²SCAN+rVV10 and, in all but the dearest crystals, PBE0-D4 are single points on those structures. The compound is taken to stay this crystal and to evaporate whole: melting, other crystal forms, the loss of a ligand and decomposition weren't calculated, so a value doesn't show that it can be sublimed. Each molecule is in a cube that keeps it over 9 Å from its images, with a dipole correction. The crystal's k-mesh is 2×2×2 for its energies, in a primitive cell of 7.7×7.9×11.9 Å. PBE0's exact exchange is cut off at 7 Å in both phases. No larger or smaller molecule was tried in the vapour. Every method shares rev-vdW-DF2's harmonic vibrations. The crystal has no thermal expansion or disorder, which overstates the entropy of sublimation and the pressure. The gas is ideal, with one conformer and any mirror image. Above its melting point the real pressure is the liquid's, which is lower. The vibrations come from finite differences, of 0.015 Å in the gas and 0.015 Å in the crystal, in a cell of 240 atoms at one k-point, with Phonopy and no dipole–dipole correction. Imaginary modes count as real, and none as under 8 cm⁻¹. By our own approximation, each group that can turn has a weak further spring, so that its entropy tends to a free rotor's and doesn't grow without limit.", "known_errors": ["In a check against measurements, rev-vdW-DF2 met our marks for enthalpies and temperatures, but missed our mark for changes between like compounds. They're mostly halides, carbonyls, cyclopentadienyls and β-diketonates, with no amide or alkoxide. Some vibrations, single points and gases' shapes were redone after its first scores.", "On 69 measured crystals the enthalpy's mean error was 13% in rev-vdW-DF2, 13% in r²SCAN-D4, 19% in r²SCAN+rVV10 and 11% in PBE0-D4, with biases of +8%, +3%, +17% and +3%. Part of that is the measurements', as two of one compound differ by 13% on average, in the 39 that have several. In rev-vdW-DF2 the change between 92 like pairs was off by 14 kJ/mol (81% of its mean size), with the right sign in 40 of the 53 changes of 10 kJ/mol or more.", "On 29, the kelvins at which a measured pressure is reached were off by 8%, 12%, 8% and 12%, in that order of methods, and the pressures by a mean 1.0, 1.6, 1.0 and 1.7 powers of ten. For the 16 metal-organics, hypothetical packings included, log10 of the calculated pressure over the measured one averaged +1.2, +1.9, +0.1 and +2.4, and 9 M(acac)3's entropies of sublimation were 12 to 20% too high, which r²SCAN+rVV10's high enthalpies offset.", "Hypothetical packings were off by 24% in 25 enthalpies and 15% in 6 temperatures, in rev-vdW-DF2. The worst temperature, ZrBr4's, was off by -44%.", "A second DFT program, our DFT code, repeated 44 early crystals' static energies on the same structures. It differed by a mean 1.5% in r²SCAN+rVV10, but was always lower in rev-vdW-DF2: by 4 to 7% for compounds with carbon, and by up to 18% for halides.", "In small crystals, 680 eV (six tested) or finer grids (five) moved the static energies by 0.6% at most. Another 3 Å on the least vacuum and the mesh's least repeat (eleven) moved them by up to 0.3%, or 2% in SbI3. A larger cell for the vibrations moved six crystals' entropies by up to 1.6%, and their lowest optical modes by up to 7%, but in 39 whose first cell had forces of over 0.04 eV/Å it moved the entropy by up to 6%, and in 17 of those a low mode by 10 to 58%. ", "For a random 30 early molecules of over 35 atoms, a longer search of the gas's shapes, from another seed, gained at most 0.6 kJ/mol (0.3% of the static energy). "], "spin": {"net_unpaired_electrons": "0", "about": "No other spin of the crystal's own molecule was calculated."}, "sublimation": [{"change": "Ga(dmap)2Cl, crystal → Ga(dmap)2Cl, gas", "static_energy_kJ_per_mol": {"rev-vdW-DF2": 115.5, "r²SCAN-D4": 106.8, "r²SCAN+rVV10": 120.4, "PBE0-D4": 102.8, "range": "17.6 kJ/mol, 16% of their mean size"}, "enthalpy_at_298_K_kJ_per_mol": {"rev-vdW-DF2": 111.0, "r²SCAN-D4": 102.3, "r²SCAN+rVV10": 115.9, "PBE0-D4": 98.3, "range": "17.6 kJ/mol, 16% of their mean size"}, "entropy_at_298_K_and_1_bar_J_per_mol_K": 222, "zero_point_change_kJ_per_mol": -3.2}], "vapour_pressure_over_the_crystal": {"°C": [25, 75, 125, 175], "log10_Pa": {"rev-vdW-DF2": [0.0], "r²SCAN-D4": [-1.3, 1.3, 3.2, 4.6], "r²SCAN+rVV10": [-3.7, -0.8, 1.4, 3.1], "PBE0-D4": [-0.6, 1.9, 3.7, 5.1]}, "K_at_which_it_is_133_Pa_(1_Torr)": {"rev-vdW-DF2": 401, "r²SCAN-D4": 369, "r²SCAN+rVV10": 419, "PBE0-D4": 355, "range": "64 K, 17% of their mean size"}}, "parts_of_the_first_static_energy_kJ_per_mol": {"parting_the_rigid_molecules_in_rev-vdW-DF2": 117.8, "their_relaxing_in_the_gas_in_rev-vdW-DF2": -2.3, "the_D4_term_of_r²SCAN-D4": 63.7, "the_D4_term_of_PBE0-D4": 102.9}, "in_rev-vdW-DF2": {"mean_bonds_Å": {"measured": {"Ga–Cl": 2.209, "Ga–O": 1.838, "Ga–N": 2.16}, "relaxed_crystal": {"Ga–Cl": 2.24, "Ga–O": 1.87, "Ga–N": 2.182}, "gas": {"Ga–Cl": 2.221, "Ga–O": 1.868, "Ga–N": 2.201}}, "crystal": {"density_g_per_cm3": 1.461, "short_contacts_between_molecules_Å": {"O···H": 2.27, "C···H": 2.84, "H···H": 2.33, "Ga···C": 4.34}, "lowest_optical_modes_at_Γ_cm-1": "32 35 47 49 62 62 70 75 79 80 84 84", "space_group": "P-1", "hall_symbol": "-P 1", "cell_Å_and_degrees": [7.747, 7.942, 11.91, 98.944, 93.063, 102.598], "fractional_sites": "Ga 0.4858 0.5220 0.2502; Cl 0.6322 0.3066 0.2331; O 0.3697 0.5785 0.1245; O 0.4778 0.6514 0.3943; N 0.7076 0.7236 0.2178; N 0.2335 0.3625 0.2866; C 0.3127 0.8469 0.0772; C 0.2648 0.7959 0.4830; C 0.4511 0.7397 0.0912; C 0.3104 0.6211 0.4403; C 0.8272 0.8075 0.3212; C 0.8108 0.6620 0.1255; C 0.1141 0.2737 0.1837; C 0.2566 0.2347 0.3607; C 0.6031 0.8436 0.1803; C 0.1661 0.5074 0.3495; H 0.2094 0.7763 0.0087; H 0.3736 0.9758 0.0559; H 0.2499 0.8679 0.1577; H 0.3692 0.8759 0.5478; H 0.1377 0.7773 0.5224; H 0.2553 0.8680 0.4116; H 0.5055 0.7115 0.0077; H 0.3187 0.5519 0.5140; H 0.9326 0.9151 0.3019; H 0.8896 0.7091 0.3518; H 0.7500 0.8579 0.3877; H 0.9047 0.7755 0.1027; H 0.7230 0.5912 0.0494; H 0.8862 0.5728 0.1555; H 0.9819 0.2119 0.2074; H 0.1729 0.1726 0.1366; H 0.1008 0.3702 0.1290; H 0.3495 0.2974 0.4362; H 0.3098 0.1312 0.3119; H 0.1267 0.1757 0.3893; H 0.6893 0.9508 0.1460; H 0.5476 0.9018 0.2564; H 0.0421 0.4556 0.3876; H 0.1359 0.5870 0.2861"}, "gas": {"Ga(dmap)2Cl": {"search": "The learned potential OrbMol-v2 relaxed 16 shaken starts, with any groups turned, and no other isomer tried. DFT relaxed the shape that it has in the crystal's start, and the potential's lowest. They ended within 0.3 kJ/mol.", "ligand_atoms_at_bonding_distance": "Ga has 1 Cl and 2 N and 2 O", "dipole_D": 2.19, "symmetry_within_0.3_Å": {"symmetry_number": 2, "is_chiral": true}, "lowest_modes_cm-1": "30 46 74 97 112 142 151 158 158 166 190 194", "structure_Å": "Ga -0.329 0.038 -0.205; Cl -2.203 0.254 -1.377; O 0.372 1.442 0.807; O 0.639 -1.559 -0.175; N 1.008 0.806 -1.777; N -1.287 -0.774 1.602; C 2.554 2.306 1.355; C 1.911 -2.822 1.437; C 1.503 2.098 0.269; C 0.533 -2.333 1.003; C 1.481 -0.240 -2.703; C 0.409 1.920 -2.537; C -1.739 0.269 2.542; C -2.402 -1.690 1.291; C 2.094 1.284 -0.894; C -0.119 -1.512 2.129; H 2.128 2.893 2.180; H 3.434 2.844 0.963; H 2.883 1.333 1.754; H 2.369 -3.413 0.631; H 1.847 -3.454 2.338; H 2.566 -1.962 1.652; H 1.203 3.099 -0.113; H -0.100 -3.227 0.802; H 0.628 -0.610 -3.288; H 1.897 -1.070 -2.122; H 2.243 0.168 -3.394; H 1.178 2.411 -3.163; H -0.028 2.655 -1.850; H -0.393 1.529 -3.174; H -2.098 -0.185 3.485; H -2.561 0.833 2.079; H -0.908 0.956 2.740; H -2.096 -2.410 0.522; H -3.245 -1.109 0.899; H -2.713 -2.234 2.203; H 2.832 1.879 -1.468; H 2.594 0.389 -0.488; H -0.415 -2.159 2.979; H 0.602 -0.758 2.486"}}}, "run_times": ["r²SCAN single point on a molecule, to choose its spin, in VASP (40 atoms): 55 s on 16 vCPUs (Intel Xeon).", "rev-vdW-DF2 relaxation of a crystal and its cell in VASP (80 atoms): 442 s on 16 vCPUs (AMD EPYC).", "rev-vdW-DF2 force constants of a crystal by finite differences in VASP, 7 runs (240 atoms): 2,668 to 3,590 s each on 32 vCPUs (AMD EPYC, Intel Xeon).", "phonons and free energies from the force constants, in Phonopy (80 atoms): 4 s on 4 vCPUs (AMD EPYC).", "single points on a crystal, up to r²SCAN+rVV10, in VASP (80 atoms): 376 s on 16 vCPUs (AMD EPYC).", "single points on a crystal, up to PBE0, in VASP (80 atoms): 2,068 s on 16 vCPUs (AMD EPYC).", "rev-vdW-DF2 single point on a molecule in its crystal's shape, in VASP (40 atoms): 87 s on 16 vCPUs (AMD EPYC).", "a search of a molecule's shapes, with the learned potential OrbMol-v2 (40 atoms): 55 s on 8 vCPUs (AMD EPYC).", "rev-vdW-DF2 relaxation of a molecule in VASP, 2 runs (40 atoms): 357 to 451 s each on 16 vCPUs (AMD EPYC).", "rev-vdW-DF2 force constants of a molecule by finite differences in VASP, 3 runs (40 atoms): 1,414 to 2,164 s each on 16 vCPUs (AMD EPYC, Intel Xeon).", "single points on a molecule, up to r²SCAN+rVV10, in VASP (40 atoms): 450 s on 16 vCPUs (AMD EPYC).", "single points on a molecule, up to PBE0, in VASP (40 atoms): 408 s on 16 vCPUs (AMD EPYC)."]}